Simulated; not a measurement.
{"formula": "C2H6BaN8O4", "space_group": "C2/c", "property": "orbital make-up of the electronic states", "method": {"name": "r²SCAN+rVV10, with Löwdin's projections of the states", "program": "our DFT code", "known_error": "In our tests on 61 crystals, our DFT code and VASP agreed within 0.05 eV on a centre and 1 point on a share nine times in ten, but another choice of orbitals often changes a share by 10 to 60% of itself, and typically moves a centre by 0.1 eV, or by 0.3 for an early metal's d and 0.7 for a metal's p."}, "notes": ["Our DFT code projects the states on free atoms' orbitals, made orthogonal by Löwdin's method, and our own script averages over energy, so counts and shares are approximate.", "A shell's centre is the mean energy of the middle 80% of its filled states, over all its element's atoms, and its marks are the means around their 10% and 90% points. Its count includes its share of the bonds, so a formally empty shell has one too.", "Energies are from the valence-band top, and states are counted down to −12 eV, or −17 for Ba 5p. A shell may have gaps between its marks, so its centre is a mean and needn't be a level. Weight in a distant band can pull a mark far out, and the centre too.", "The shares of the highest filled and the lowest empty state are means over any states that are degenerate with them. Those within 0.3 eV can differ, since a flatter band nearby can outweigh that state.", "The rest of the states lies in shells that aren't named, such as most elements' outer s, or in no orbital, as between the atoms. Most metals' empty p shells aren't projected on, so their neighbours' counts and shares take in part of that weight.", "The empty d shell of Ba is projected on for the shares, and not for the counts.", "The d shell of Ba is wide enough to take in part of the neighbours' states, so its weight in the filled states can be too high.", "These states are calculated without spin–orbit coupling, which would split Ba 5p.", "The remaining notes are on the crystal's structure and ground state.", "The gap in r²SCAN+rVV10 is typically 20 to 30% too narrow, by our tests."], "caution": "Some of these results are doubtful; see the notes after them.", "values": {"filled_shells": {"Ba 5p": {"electrons_per_atom": 6.0, "centre_eV": -10.76, "lower_mark_eV": -11.1, "upper_mark_eV": -9.9}, "C 2p": {"electrons_per_atom": 1.9, "centre_eV": -6.54, "lower_mark_eV": -11.2, "upper_mark_eV": -2.1}, "O 2p": {"electrons_per_atom": 4.9, "centre_eV": -3.72, "lower_mark_eV": -7.4, "upper_mark_eV": -0.8}, "N 2p": {"electrons_per_atom": 3.4, "centre_eV": -4.71, "lower_mark_eV": -10.8, "upper_mark_eV": -0.9}, "H 1s": {"electrons_per_atom": 0.4, "centre_eV": -7.61, "lower_mark_eV": -10.7, "upper_mark_eV": -4.6}}, "shares_within_0.3_eV_of_the_valence_band_top_percent": {"N 2p": 55, "O 2p": 36, "C 2p": 6, "Ba 5d": 1, "the rest": 2}, "shares_within_0.3_eV_of_the_conduction_band_bottom_percent": {"N 2p": 88, "Ba 5d": 4, "C 2p": 1, "O 2p": 1, "the rest": 6}, "shares_of_the_highest_filled_state_percent": {"N 2p": 52, "O 2p": 40, "C 2p": 6, "the rest": 2}, "shares_of_the_lowest_empty_state_percent": {"N 2p": 87, "Ba 5d": 5, "O 2p": 2, "C 2p": 1, "the rest": 6}}, "structure": {"cell": {"a": 15.451, "b": 6.156, "c": 9.143, "beta": 107.06}, "sites": [["Ba", "4e", 0, 0.1416, 0.25], ["C", "8f", 0.1931, 0.4619, 0.8533], ["O", "8f", 0.0101, 0.2451, 0.5673], ["O", "8f", 0.1077, 0.4836, 0.8116], ["N", "8f", 0.1644, 0.0228, 0.0072], ["N", "8f", 0.1678, 0.0971, 0.1413], ["N", "8f", 0.2461, 0.387, 0.7707], ["N", "8f", 0.25, 0.4878, 0.4921], ["H", "8f", 0.044, 0.3188, 0.9234], ["H", "8f", 0.0578, 0.3279, 0.6411], ["H", "8f", 0.2377, 0.4333, 0.5944]], "relaxed_in": "r²SCAN+rVV10", "starting_structure": "a measured one from the Crystallography Open Database"}, "ground_state": {"method": "r²SCAN+rVV10", "program": "our DFT code", "energy_above_hull_meV_per_atom": 204, "magnetic_order": "none"}, "notes_on_the_results": {"notes": ["What a shell has below the lowest energy that is counted, as in the 2s bands of N, O and F, is left out, so its count can be short. That limit may run through a band here, so the marks and centres of C 2p, N 2p and H 1s may depend on it.", "The highest energy at which Ba 5p holds most of the states is −10.59 eV, with no empty range between that and the next filled states."]}, "run_times": {"this_property": ["Our DFT code, r²SCAN+rVV10 single point with density of states, 2 runs (42 atoms, 75 k-points, 700-point k-mesh for the density of states): 82 to 86 s each on 16 vCPUs (AMD EPYC).", "Of these, the runs added for the analysis of the shells (methods run: r²SCAN+rVV10) used 23 vCPU-minutes.", "Of these, the runs added for the analysis of the band edges (methods run: r²SCAN+rVV10) used 22 vCPU-minutes.", "A calculation may also rest on runs that weren't added for it."]}}